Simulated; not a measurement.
{"formula": "TiCuSi2", "space_group": "I4/mmm", "property": "optical response and colour of a metal", "method": {"name": "r²SCAN", "program": "dft", "known_error": "In our tests on 21 metals, its reflectance near 633 nm missed the measured one by 4 percentage points in the median, but by 19 to 28 in copper, TiN and AuAl₂, and in an earlier test by 38 in VN."}, "notes": ["The spectrum is that of independent particles, without local fields or spin–orbit coupling. The free electrons' damping isn't calculated, but taken as 0.1 eV. The transitions between bands are smeared by 0.1 eV, and their lifetimes, which would smooth peaks and dips, are left out.", "A reflectance is a flat surface's at normal incidence, and the colour is that of its mirror reflection in daylight. They and ε are means over polarisations. The film is free-standing and has that mean ε, and the sunlight is AM1.5G. The sphere is far smaller than the wavelength, and a value for a range is a mean over photon energy.", "r²SCAN puts the filled d bands of Cu too high, so any transitions from them begin too low, in a true metal by some tenths of an eV.", "The lowest plasmon is taken as the first energy at which ε₁ rises through zero with an ε₂ under 2, or under 5 if that zero is sharp. The strongest peak of energy loss can lie far higher. Over 8 eV ε₁ often grazes zero, so the plasmon can be many eV wide, and another zero could have counted. Its energy hasn't been tested against measurement."], "caution": "The crystal's structure or ground state is in some doubt; see the notes after the results.", "structure": {"cell": {"a": 3.6, "c": 16.927}, "sites": [["Ti", "4e", 0, 0, 0.1136], ["Cu", "4d", 0, 0.5, 0.25], ["Si", "4c", 0, 0.5, 0], ["Si", "4e", 0, 0, 0.3424]], "relaxed_in": "r²SCAN", "starting_structure": "a calculated one from the Alexandria database"}, "values": {"unscreened_plasma_energy_of_free_electrons_eV": 4.04, "least_unscreened_plasma_energy_over_polarisations_eV": 3.0, "polarisation_of_plasmon_and_onset": "across c", "lowest_plasmon_eV": 18.81, "interband_onset_eV": null, "reflectance_percent": {"450 nm": 51, "550 nm": 54, "633 nm": 57, "650 nm": 57}, "permittivity_at_633_nm": {"ε1": 0.73, "ε2": 25}, "interband_ε2": {"0.5 eV": 34, "0.75 eV": 30, "1 eV": 28, "1.25 eV": 33, "1.5 eV": 37, "2 eV": 24, "3 eV": 19, "5 eV": 12}, "colour_CIELAB": {"L*": 79, "a*": 1, "b*": 3, "C*": 3}, "sunlight_absorbed_by_an_opaque_piece_percent": 43, "daylight_through_a_10_nm_film_percent": 20, "width_of_hyperbolic_range_eV": 0.0, "absorption_of_a_small_sphere_in_water_um2_per_um3": {"400 to 700 nm": 12, "700 to 1350 nm": 3.9}, "mean_interband_ε2_from_800_to_2500_nm": 32}, "ground_state": {"method": "r²SCAN", "program": "dft", "energy_above_hull_meV_per_atom": 96, "magnetic_order": "none"}, "notes_on_the_results": {"notes": ["The free electrons' plasma energy is 4.04 eV (4.5 across c and 3.0 along c). The plasmon is given for light polarised across c, where the crystal conducts best. That polarisation's ε₁ first rises through zero at 0.92 eV, but with an ε₂ of 26 that is too damped to count as a plasmon. The lowest zero that is sharp, or has little loss, is the plasmon at 18.81 eV.", "Up to 8 eV, the mean ε₂ of the transitions between bands has a local peak of 38 at 1.4 eV. For light polarised across c, the ε₂ of the transitions between bands is already over 1 at 0.3 eV, the lowest energy that is looked at, so no onset is given. A clear window, in which it stays under 1 just above the plasmon, is looked for only where the plasmon lies under 5 eV.", "At 633 nm, by axis, ε is 4.0 + 23i across c and −5.9 + 29i along c. Depending on the polarisation, it reflects 54% across c and 63% along c, a contrast of 9 points.", "The absorption of a small sphere of it in water has no strong, clear peak between 0.5 and 5 eV, but rises to 44 μm² per μm³ by 5 eV. The sphere's plasmon needs ε₁ near −3.5 and a small ε₂.", "From 1.68 eV to 2.47 eV, ε₁ is negative for one polarisation and positive for another, and that is the widest of several such stretches. But to count as hyperbolic it has to be larger in size than ε₂ in both, and no such range is 0.05 eV wide. Within that stretch it comes nearest at 2.08 eV, where ε is 4.5 + 23i across c and −4.8 + 24i along c.", "The remaining notes are on the crystal's structure and ground state.", "The crystal lies 96 meV per atom above another structure of this formula, one built by analogy with a form of HfCuSi₂, in space group P4/nmm."]}, "run_times": {"this_property": ["r²SCAN single point with independent-particle optics (8 atoms, 576 k-points, 85 bands, k·p interpolation between the k-points): 60 s on 4 vCPUs (Intel Xeon)."]}}